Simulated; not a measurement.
{"formula": "InGeS3", "space_group": "P-31m", "property": "point defect", "of": {"defect": "As on S's site"}, "method": {"name": "r²SCAN+rVV10 supercell at one k-point, searched from several starting structures in PBEsol, corrected for its size, and set against HSE06's band edges", "program": "VASP 6.6.1, with our DFT code for the band edges and the permittivity, and pydefect 0.10.1 for the correction", "known_error": "Twenty-four acceptors' levels were 0.26 eV from measured ones on average, and mostly too deep, and localised holes were up to 0.8 eV too deep; formation energies were 0.5 eV off for Schottky and Frenkel pairs, nearly all in halides, and a like calculation of neutral oxygen vacancies was 0.8 eV off."}, "notes": ["Charges from +3 to −1 were calculated, in a supercell of 60 atoms whose images lie 10.9 Å apart. There, at one mean-value k-point, away from Γ, VASP relaxed 15 defect structures with PBEsol, and then, with r²SCAN+rVV10, the best at each charge that the defect held. A relaxation stops, often at its first step in the second functional, once it is predicted to gain under 4 meV more in the first or 8 meV in the second, and that gain is counted. One that runs out of steps may have up to 50 meV left. The size correction (after Kumagai and Oba) uses a static permittivity of 5.4 to 15.0 by axis.", "The remaining notes are on the crystal's structure and ground state.", "The gap in r²SCAN+rVV10 is typically 20 to 30% too narrow, by our tests."], "caution": "Some of these results are doubtful; see the notes after them.", "values": {"host_band_gap_eV": 1.91, "stable_charges": [3, 2, 1, 0, -1], "transition_levels": [{"charges": "+3/+2", "above_valence_band_eV": 0.35, "below_conduction_band_eV": 1.56}, {"charges": "+2/+1", "above_valence_band_eV": 0.59, "below_conduction_band_eV": 1.32}, {"charges": "+1/0", "above_valence_band_eV": 0.99, "below_conduction_band_eV": 0.92}, {"charges": "0/-1", "above_valence_band_eV": 1.05, "below_conduction_band_eV": 0.86, "kind": "hole localised at the defect"}], "formation_energy_with_fermi_level_at_valence_band_top_eV": {"+3": -0.56, "+2": -0.21, "+1": 0.38, "0": 1.36, "-1": 2.41}, "formation_energy_with_fermi_level_in_mid_gap_eV": 1.33, "growth_for_these_energies": {"favours_the_defect": "most", "chemical_potentials_from_elements_at_0_K_eV": {"As": -0.15, "S": -0.61}, "in_equilibrium_with": ["elemental Ge", "solid In₂S₃ from the Materials Project", "solid GeAsS (structure by analogy)"]}, "unpaired_electrons": {"+3": 0, "+2": 1, "+1": 0, "0": 1, "-1": 0}}, "structure": {"cell": {"a": 6.298, "c": 6.549}, "sites": [["In", "2c", "1/3", "2/3", 0], ["Ge", "2e", 0, 0, 0.1782], ["S", "6k", 0.3433, 0, 0.2581]], "relaxed_in": "r²SCAN+rVV10", "starting_structure": "a calculated one from the Alexandria database"}, "ground_state": {"method": "r²SCAN+rVV10", "program": "our DFT code", "energy_above_hull_meV_per_atom": 6, "magnetic_order": "none"}, "notes_on_the_results": {"notes": ["Aligned by the mean electrostatic potential, HSE06's valence-band top lies 0.31 eV below r²SCAN+rVV10's, and its conduction-band bottom 0.15 eV above r²SCAN+rVV10's, whose gap is 1.45 eV with the supercell's settings. Unless it is said below, a deep level stays put while those edges move, so its depth changes by that edge's shift.", "At the level (0/−1) the hole is localised on a single As (one with 1 Ge and 2 In neighbours). Its energy is taken from the orbital that it empties, in the distorted cell with that orbital filled, since r²SCAN would spread it out, and moves with the valence-band top from r²SCAN to HSE06. In our tests holes that spread this far over their neighbours came out 0.2 to 0.3 eV too deep in a cell of the usual size.", "At a charge of −1, it has 1 Ge at 2.36 Å and 2 In at 2.67 Å, where S had 1 Ge at 2.22 Å and 2 In at 2.67 Å, and lies 0.3 Å off the site. At a charge of +1, it has 1 S at 2.36 Å, 1 Ge at 2.43 Å and 1 In at 2.86 Å, where S had 1 Ge at 2.22 Å and 2 In at 2.67 Å (of which 1 In is now 3.75 Å away), and lies 0.8 Å off the site, and one S atom has moved 0.7 Å towards the defect's site. At a charge of +2, with one unpaired electron and 65% of the atoms' spin on one As, it has 1 S at 2.28 Å and 1 Ge at 2.48 Å, where S had 1 Ge at 2.22 Å and 2 In at 2.67 Å (of which 2 In are now 3.52 to 3.97 Å away), and lies 1.0 Å off the site. At a charge of +3, it has 2 S at 2.25 to 2.52 Å and 1 Ge at 2.69 Å, where S had 1 Ge at 2.22 Å and 2 In at 2.67 Å (of which 2 In are now 3.62 to 4.59 Å away), and lies 1.7 Å off the site. At a charge of 0 the defect has the localised hole. 42% of its orbital is on one As, with 23% in all on three S and 8% on one In nearby. The As's bond to Ge, of 2.36 Å, lengthens by 0.03 Å, and its 2 bonds to In, of 2.67 Å, lengthen by between 0.07 and 0.31 Å. The As moves 0.18 Å relative to those neighbours.", "The following capture's numbers are only for information, and aren't settled, since the carrier is loosely trapped, and in GaN such a one's emission came out 0.8 eV too low. At a charge of 0 the defect can capture an electron from the conduction-band bottom, which frees 0.86 eV. The atoms then move, by 3.2 amu^½ Å in mass-weighted distance, and give 0.48 eV to phonons, so the emission peaks at 0.39 eV. Of that relaxation, 0.12 eV is the correction for the cell's size, mostly for the ions' polarisation beyond it. The motion and its forces are only those within the cell. By the forces that set off that motion, the phonons' mean energy is 24 meV, and so the Huang–Rhys factor is 20. That makes the band 0.25 eV wide at half its height in the cold, and 0.38 eV at 300 K. The two states' parabolas cross 0.08 eV up, which is the classical barrier to capture without light. Any error in HSE06's gap passes into these energies.", "Whether the perfect crystal traps a hole as deeply isn't known.", "With the Fermi level less than 0.19 eV above the valence-band top its energy is below zero, so it would form until it had pushed the Fermi level back.", "The charges +2 and 0 are stable by 0.12 eV at most, which is within this method's error, so they may not all be stable. Only the nearest neighbours are listed, so longer bonds may be left out.", "The remaining notes are on the crystal's structure and ground state.", "The crystal lies 6 meV per atom above another structure of this formula, one from our own calculations in space group R-3."]}, "run_times": {"this_property": ["Our DFT code, r²SCAN single point, 2 runs (10 atoms): 7 s (4×4×4 k-mesh) and 10 s (192 k-points) on 4 vCPUs (AMD EPYC).", "Our DFT code, r²SCAN single point with band energies, 2 runs (10 atoms, 4×4×4 k-mesh): 9 s (bands at 15 k-points) and 14 s (bands at 63 k-points) on 4 vCPUs (AMD EPYC).", "Our DFT code, HSE06 single point with band energies (10 atoms, 81 k-points, bands at 1 k-point): 60 s on 16 vCPUs (Intel Xeon).", "Our DFT code, r²SCAN single point with band energies (10 atoms, 96 k-points, bands at 4 k-points): 8 s on 4 vCPUs (Intel Xeon).", "Our DFT code, r²SCAN DFPT Γ-point phonons, permittivity and Born charges with their ground state (10 atoms, 81 k-points, further k-points of its own for the field's response): 93 s on 4 vCPUs (Intel Xeon 6975P-C).", "pydefect, finite-size charge corrections, 46 runs: 2 to 5 s each on 4 vCPUs, summing to 2.4 min.", "Its runs, timed or not, include those on the perfect crystal, and any on an element, but not those behind its hull of competing phases."]}}